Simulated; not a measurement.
{"formula": "Tl2BaCeSe4", "space_group": "P2/m", "property": "band gap", "method": {"name": "HSE06, without phonons or spin–orbit coupling, but for the values that name the coupling", "program": "dft", "known_error": "In our three tests on gaps that end in an empty f level, HSE06 without spin–orbit coupling lay 0 to 1.1 eV above the measured optical gap."}, "notes": ["The change that spin–orbit coupling makes to the gap is from HSE06 made self-consistent with it.", "Coordinates of k are in the reciprocal axes of the conventional cell.", "The remaining notes are on the crystal's structure and ground state.", "r²SCAN leaves the 4f electron of trivalent Ce at the Fermi level, which can make an insulator a metal. A partly filled 4f shell has several states in r²SCAN, and a calculation can end in one that is up to 0.1 eV per atom above the lowest.", "The ground state's two gaps alone don't show whether spin–orbit coupling has inverted the bands."], "caution": "The crystal's structure or ground state is in some doubt; see the notes after the results.", "values": {"band_gap_eV": 0.73, "gap_type": "indirect", "valence_top_at": "zone-boundary point k = (0, 0, 0.5)", "conduction_bottom_at": "zone-boundary point k = (0, 0.5, 0)", "least_direct_gap_eV": 1.0, "least_direct_gap_at": "zone-boundary point k = (0.5, 0.5, 0)", "band_gap_with_spin_orbit_eV": 0.59, "least_direct_gap_with_spin_orbit_eV": 0.9}, "structure": {"cell": {"a": 7.785, "b": 4.412, "c": 7.905, "beta": 108.72}, "sites": [["Tl", "1a", 0, 0, 0], ["Tl", "1e", 0.5, 0.5, 0], ["Ba", "1f", 0, 0.5, 0.5], ["Ce", "1g", 0.5, 0, 0.5], ["Se", "2m", 0.2782, 0, 0.7206], ["Se", "2n", 0.289, 0.5, 0.2867]], "relaxed_in": "r²SCAN+rVV10", "starting_structure": "a calculated one from the Alexandria database"}, "ground_state": {"method": "r²SCAN+rVV10", "program": "dft", "energy_above_hull_meV_per_atom": 53, "band_gap_eV": 0.21, "band_gap_with_spin_orbit_eV": 0.11, "magnetic_order": "none"}, "notes_on_the_results": {"notes": ["The remaining notes are on the crystal's structure and ground state.", "Its Ce comes out tetravalent, with no moment, which is doubtful in a compound without N, O, F or Cl: in our tests Ce was trivalent in all 30 such compounds that had a gap and a measured structure, though most of their formulas ask for that. So the real crystal, if it exists, may have moments on Ce, and then a narrower gap or none, whatever the method's usual error."]}, "run_times": {"this_property": ["HSE06 single point with band energies, 4 runs (8 atoms): from 56 s (16 k-points, bands at 1 k-point) to 3.9 min (54 k-points, bands at 7 k-points) on 16 vCPUs (Intel Xeon), summing to 12 min.", "HSE06 single point, 3 runs (8 atoms): from 32 s (16 k-points) to 1.7 min (54 k-points) on 16 vCPUs, summing to 2.9 min.", "HSE06+SOC single point with band energies, 2 runs (8 atoms, 45 k-points): 6.1 min (bands at 4 k-points) and 7.8 min (bands at 7 k-points) on 32 vCPUs (Intel Xeon).", "Together these used 11 vCPU-hours."]}}